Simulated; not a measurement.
{"formula": "Pd3RhO6", "space_group": "Cmmm", "property": "Bader charges", "method": {"name": "r²SCAN, with Bader's analysis of the density", "program": "our DFT code", "known_error": "In our tests on over 100 crystals, our DFT code's and VASP's mean charges of an element differed by 0.01 e in the median, and by about 0.3 e at most, in perchlorates, where our DFT code's match a calculation with all the electrons."}, "notes": ["Sites are numbered by element in the order of the structure's list, and are given only where an element's atoms differ by 0.05 e or more.", "A Bader charge is not an oxidation state: in a salt it's usually smaller, and in an alloy it also counts how the atoms share the space.", "Our own script averages the atoms' charges, and gives any maximum of the density on a bond between two like atoms of a non-metal or metalloid to those atoms.", "Electrons between the atoms, as in an electride, count as an atom's unless the density has a maximum there.", "The remaining notes are on the crystal's structure and ground state.", "Without a U, r²SCAN can turn an insulating oxide or halide with moments into a metal.", "r²SCAN can give a metal moments that are too large, or that the real one lacks, and can choose the wrong order."], "caution": "The crystal's structure or ground state is in some doubt; see the notes after the results.", "values": {"mean_charges_e": {"Pd": 1.24, "Rh": 1.36, "O": -0.85}, "charges_of_unlike_sites_e": {"Pd1": 1.01, "Pd2": 1.36}, "mean_basin_volumes_Å3": {"Pd": 13.2, "Rh": 12.7, "O": 10.1}}, "structure": {"cell": {"a": 7.316, "b": 10.004, "c": 3.08}, "sites": [["Pd", "2a", 0, 0, 0], ["Pd", "4f", 0.25, 0.25, 0.5], ["Rh", "2b", 0.5, 0, 0], ["O", "4j", 0, 0.3651, 0.5], ["O", "8p", 0.2046, 0.1261, 0]], "relaxed_in": "r²SCAN", "starting_structure": "a calculated one from the Alexandria database"}, "ground_state": {"method": "r²SCAN", "program": "our DFT code", "energy_above_hull_meV_per_atom": 101, "magnetic_order": "antiferromagnetic"}, "notes_on_the_results": {"notes": ["The remaining notes are on the crystal's structure and ground state.", "The ground state leaves out spin–orbit coupling, which is strong on Rh, and can change or remove the moments, and with them the order and any gap."]}, "run_times": {"this_property": ["Our DFT code, r²SCAN single point with Bader charges (20 atoms, 392 k-points, spin-polarised): 93 s on 16 vCPUs (Intel Xeon)."]}}